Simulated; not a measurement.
{"formula": "YCoC", "space_group": "P4_2/mmc", "property": "phonon spectrum", "method": {"name": "harmonic phonons by finite displacements in r²SCAN", "program": "The DFT code for the forces and phonopy 4.13 for the interpolation, with our own scripts for the force constants and sums", "known_error": "In our tests on crystals that r²SCAN makes magnetic metals, the highest optical frequency at Γ, without any longitudinal shift, was typically 4% from the measured one and at worst 19% (12 crystals), but it gave a stable ferromagnet (hcp Co) a large imaginary mode in two programs."}, "notes": ["The force constants are from frozen waves at 7 distinct wavevectors, on a superlattice that is at least 14 Å across.", "In its magnetic state the force constants repeat in a cell 2 times the primitive one, in which modes are counted.", "The electrons are smeared by 0.15 eV, which weakens any anomaly that comes from the Fermi surface.", "The modes are counted in a larger cell than the crystal's primitive one, and each wave holds several of the crystal's own. So Γ, the zone's boundary and a wave that doubles the cell are here the larger cell's, and no frequency counts as the crystal's value at one of those.", "The sums over the modes are given whether or not the crystal survives to each temperature, and leave out anharmonicity, thermal expansion, the electrons' part and the spins' part.", "The k-points can move a metal's low modes far: in our tests a denser mesh raised one by half in one metal, and made a large imaginary one real in another.", "The spectrum is that of this magnetic state, and weak moments that the real metal lacks could hide an instability.", "An instability that the Fermi surface causes between the calculated wavevectors could be missed, as could a weak one to a uniform strain.", "The Debye temperature is that of a Debye spectrum with the same mean frequency, and can lie far from the usual one, which rests on the sound waves.", "Wavevectors q are in the reciprocal axes of the conventional cell.", "The remaining notes are on the crystal's structure and ground state.", "r²SCAN can give a metal moments that are too large, or that the real one lacks, and can choose the wrong order."], "caution": "Some of these results are doubtful; see the notes after them.", "values": {"has_imaginary_modes": false, "highest_frequency_cm-1": 853, "dispersion_in_the_larger_cell_cm-1": {"(ζ, 0, 0)": {"ζ = 0": [0, 0, 0, 100, 100, 130, 131, 131, 139, 139, 150, 168, 169, 169, 172, 184, 184, 198, 199, 199, 203, 230, 363, 363, 426, 426, 486, 516, 523, 543, 544, 544, 793, 793, 817, 851], "ζ = 1/4*": [60, 69, 107, 118, 121, 121, 131, 134, 135, 137, 158, 160, 160, 178, 182, 186, 191, 191, 195, 206, 218, 278, 281, 360, 432, 470, 477, 481, 509, 524, 527, 538, 803, 838, 845, 845], "ζ = 1/2": [88, 88, 102, 102, 129, 129, 132, 132, 134, 134, 147, 147, 156, 156, 179, 179, 180, 180, 200, 200, 211, 211, 358, 358, 440, 440, 457, 457, 516, 516, 534, 534, 807, 807, 849, 849]}, "(ζ, ζ, 0)": {"ζ = 0": [0, 0, 0, 100, 100, 130, 131, 131, 139, 139, 150, 168, 169, 169, 172, 184, 184, 198, 199, 199, 203, 230, 363, 363, 426, 426, 486, 516, 523, 543, 544, 544, 793, 793, 817, 851], "ζ = 1/8*": [48, 68, 88, 106, 118, 123, 128, 132, 148, 169, 170, 171, 173, 178, 179, 182, 185, 198, 199, 199, 203, 226, 339, 340, 436, 444, 492, 499, 520, 527, 533, 535, 815, 815, 835, 851], "ζ = 1/4": [93, 93, 100, 100, 108, 108, 140, 140, 165, 165, 171, 171, 173, 173, 180, 180, 188, 188, 212, 212, 276, 276, 282, 282, 465, 465, 486, 486, 509, 509, 521, 521, 843, 843, 844, 844]}, "(0, 0, ζ)": {"ζ = 0": [0, 0, 0, 100, 100, 130, 131, 131, 139, 139, 150, 168, 169, 169, 172, 184, 184, 198, 199, 199, 203, 230, 363, 363, 426, 426, 486, 516, 523, 543, 544, 544, 793, 793, 817, 851], "ζ = 1/4*": [35, 35, 71, 99, 99, 111, 111, 134, 152, 152, 159, 161, 164, 167, 167, 185, 185, 193, 198, 198, 205, 221, 363, 363, 425, 425, 492, 518, 519, 538, 544, 544, 795, 795, 829, 853], "ζ = 1/2": [58, 58, 91, 91, 98, 98, 130, 130, 147, 147, 158, 158, 165, 165, 177, 177, 186, 186, 198, 198, 210, 210, 363, 363, 424, 424, 505, 505, 527, 527, 545, 545, 796, 796, 848, 848]}}, "density_of_states": {"bin_width_cm-1": 50, "percent_of_modes": [0, 6, 19, 29, 6, 2, 3, 2, 3, 8, 11, 0, 0, 0, 0, 0, 9, 2]}, "mean_frequency_cm-1": 316, "mean_frequency_by_element_cm-1": {"Y": 159, "Co": 209, "C": 579}, "debye_temperature_of_the_mean_frequency_K": 606, "widest_gap_cm-1": 248, "branch_groups": [{"branches": 24, "range_cm-1": [0, 363], "kinetic_energy_percent": {"Y": 49, "Co": 48}}, {"branches": 8, "range_cm-1": [424, 545], "kinetic_energy_percent": {"C": 96}}, {"branches": 4, "range_cm-1": [793, 853], "kinetic_energy_percent": {"C": 92}}], "zero_point_energy_meV_per_atom": 58.8, "vibrational_free_energy_meV_per_atom": {"50 K": 59, "100 K": 56, "200 K": 44, "298 K": 24, "600 K": -76, "1000 K": -265}, "vibrational_entropy_J_per_K_mol_atoms": {"50 K": 1.6, "100 K": 6.7, "200 K": 16.3, "298 K": 23.7, "600 K": 39.0, "1000 K": 51.2}, "isochoric_heat_capacity_J_per_K_mol_atoms": {"50 K": 4.2, "100 K": 10.7, "200 K": 16.9, "298 K": 20.0, "600 K": 23.3, "1000 K": 24.3}, "isochoric_specific_heat_at_298_K_J_per_g_K": 0.375, "mean_on_site_force_constant_N_per_m": {"Y": 150, "Co": 214, "C": 262}, "rms_displacement_along_one_axis_at_298_K_Å": {"Y": 0.071, "Co": 0.077, "C": 0.073}, "rms_displacement_along_one_axis_at_0_K_Å": {"Y": 0.037, "Co": 0.042, "C": 0.054}, "rms_displacement_by_axis_at_298_K_Å": {"Y": {"c": 0.065, "perpendicular to c": 0.074}, "Co": {"c": 0.086, "perpendicular to c": 0.072}, "C": {"c": 0.08, "perpendicular to c": 0.07}}}, "structure": {"cell": {"a": 3.632, "c": 6.946}, "sites": [["Y", "2e", 0, 0, 0.25], ["Co", "2b", 0.5, 0.5, 0], ["C", "2c", 0, 0.5, 0]], "relaxed_in": "r²SCAN", "starting_structure": "a calculated one from the Materials Project"}, "ground_state": {"method": "r²SCAN", "program": "dft", "energy_above_hull_meV_per_atom": 0, "magnetic_order": "antiferromagnetic"}, "notes_on_the_results": {"notes": ["At Γ the optical modes are at 100 (×2), 130, 131 (×2), 139 (×2), 150, 168, 169 (×2), 172, 184 (×2), 198, 199 (×2), 203, 230, 363 (×2), 426 (×2), 486, 516, 523, 543, 544 (×2), 793 (×2), 817 and 851 cm⁻¹.", "On the zone's boundary, where a wave doubles the cell, the lowest mode at each point is 58 cm⁻¹ at q = (0, 0, 1/2), 88 cm⁻¹ at q = (1/2, 0, 0), 93 cm⁻¹ at q = (1/4, 1/4, 0), 98 cm⁻¹ at q = (1/2, 0, 1/2) and 103 cm⁻¹ at q = (1/4, 1/4, 1/2). The softest has 69% of its kinetic energy on Y and 26% on Co, and moves the atoms mostly perpendicular to c. Y moves furthest.", "It's calculated as a metal, without LO–TO splitting, so if the real crystal has a gap, the top of each band of modes may be too low.", "The forces are those of its calculated antiferromagnetic order at 0 K.", "The dispersion's lines are in the reciprocal axes of the conventional cell, and run from Γ up to the wave that doubles the cell in which modes are counted, so each point also has the modes that are folded onto it. A point with * is interpolated, which is least sure for the lowest branches, and can make a real mode imaginary."]}, "run_times": {"this_property": ["r²SCAN single point, 40 runs (spin-polarised): from 29 s (24 atoms, 256 k-points) to 6.6 min (48 atoms, 128 k-points) on 16 vCPUs (AMD EPYC), summing to 3.2 h.", "phonopy, phonon spectrum and thermal properties from given force constants (12 atoms): 1 s on 4 vCPUs (AMD EPYC).", "phonopy, phonon density of states from given force constants (12 atoms): 1 s on 4 vCPUs (AMD EPYC).", "phonopy, phonon dispersion from given force constants (12 atoms): 1 s on 4 vCPUs (AMD EPYC).", "Together these used 52 vCPU-hours."]}}